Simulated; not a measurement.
{"formula": "Cr3GaN", "space_group": "P2_1/m", "property": "relaxed structure and formation energy", "method": {"name": "r²SCAN", "program": "dft", "known_error": "On magnetic metals in our tests, it missed measured formation enthalpies by 0.08 eV per atom and volumes by 2% on average. Its competing phases and elements may have used any of our builds. Put on one zero, their energies agreed within 0.13 meV per atom in nine of ten, but about one magnetic run in fifty ended in another state."}, "notes": ["A learned potential took the relaxation's first steps, and DFT finished it. No distortion of lower symmetry was looked for, except any that an order of spins or orbitals brings, so the crystal may be unstable against one.", "The hull is built from a list of measured and predicted phases of these elements, in the same method. Most of those were relaxed by a learned potential and then loosely by DFT, which in a few left the potential's cell as it was.", "In our tests the cohesive energies of 22 transition metals missed by 0.4 eV per atom on average, and a compound carries its elements' errors in proportion.", "The states at the Fermi level are averaged over about 0.1 eV.", "A label such as Cr1 counts that element's sites, in the structure's order.", "r²SCAN can give a metal moments that are too large, or that the real one lacks, and can choose the wrong order.", "r²SCAN's large moments on Cr made several metals' volumes over 5% too large in our tests."], "caution": "Some of these results are doubtful; see the notes after them.", "values": {"formation_energy_eV_per_atom": -0.337, "energy_above_hull_meV_per_atom": 62, "cohesive_energy_eV_per_atom": 3.95, "band_gap_eV": 0.0, "states_at_fermi_level_per_eV_per_atom": 0.21, "unenhanced_sommerfeld_coefficient_mJ_per_K2_per_mol_of_atoms": 0.51, "density_g_per_cm3": 6.5, "volume_Å3_per_atom": 12.25, "magnetic_order": "antiferromagnetic", "kind_of_order_is_decided_in_this_method": true, "net_moment_μB_per_formula_unit": 0.0, "dimensions_of_bonding": 3, "is_polar": false, "nearest_neighbours_Å": {"Cr–N": 1.99, "Cr–Ga": 2.58}, "neighbours": {"Cr1": "2 N at 2.04 Å (163° apart), 3 Ga (1 at 2.69, 1 at 2.81 and 1 at 3.03 Å) and 10 Cr at 2.74 to 3.05 Å", "Cr2": "2 N at 1.99 and 2.06 Å (88° apart), 3 Ga (1 at 2.58, 1 at 2.59 and 1 at 2.63 Å) and 9 Cr at 2.74 to 3.05 Å", "Ga": "9 Cr at 2.58 to 3.03 Å and 2 Ga at 2.82 Å", "N": "6 Cr (2 at 1.99, 2 at 2.04 and 2 at 2.06 Å) [NCr₆ octahedron, angles 84 to 96°]"}, "lowest_mixture_of_other_formulas": [{"formula": "CrN", "space_group": "Fm-3m", "share_of_atoms": 0.4, "formation_energy_eV_per_atom": -0.862, "structure_is_from": "the Materials Project"}, {"formula": "Cr4Ga", "space_group": "I4/m", "share_of_atoms": 0.333, "formation_energy_eV_per_atom": -0.062, "structure_is_from": "Alexandria"}, {"formula": "CrGa", "space_group": "P4/mmm", "share_of_atoms": 0.267, "formation_energy_eV_per_atom": -0.126, "structure_is_by_analogy": true}], "energy_above_that_mixture_meV_per_atom": 62}, "structure": {"cell": {"a": 2.823, "b": 8.069, "c": 5.551, "beta": 104.27}, "sites": [["Cr", "2e", 0.0817, 0.25, 0.0461], ["Cr", "4f", 0.3891, 0.0345, 0.7342], ["Ga", "2e", 0.7555, 0.25, 0.4845], ["N", "2a", 0, 0, 0]], "relaxed_in": "r²SCAN", "before_relaxation": {"source": "a calculated one from the Alexandria database", "space_group": "Cmcm", "cell": {"a": 2.836, "b": 10.075, "c": 7.815}, "sites": [["Cr", "4c", 0, 0.0125, 0.25], ["Cr", "8f", 0, 0.3738, 0.0418], ["Ga", "4c", 0, 0.7354, 0.25], ["N", "4a", 0, 0, 0]]}}, "notes_on_the_results": {"notes": ["The crystal's relaxation began in space group Cmcm with 10 atoms in the primitive cell, and didn't keep that symmetry.", "The formation energy is relative to antiferromagnetic bcc Cr, α-Ga and N₂ molecules.", "Another structure of this formula, one from the Materials Project in space group P-4m2, lies 18 meV per atom below the crystal. That structure has a formation energy of −0.355 eV per atom and 12.5 Å³ per atom, and is listed with 5 atoms in its primitive cell. On its own mesh of k-points, that structure's gap is zero in r²SCAN (a full calculation may find another magnetic order, and a gap that differs by about 1 eV).", "Against the structure on which the magnetic orders were first compared, the lowest one's relaxation strains the crystal by up to 3.1% and shifts atoms by up to 0.18 Å.", "It has no gap, as the valence and conduction bands overlap, by at least 0.26 eV."]}, "run_times": {"relaxation_and_ground_state": ["The learned potential PET-OMat, first guess at the structure, which DFT may not use (10 atoms): 9 s on 4 vCPUs (Intel Xeon).", "r²SCAN single point (10 atoms, 96 k-points, spin-polarised): 5.4 min on 4 vCPUs (Intel Xeon).", "r²SCAN relaxation, 6 runs (spin-polarised): from 13 s (10 atoms, 432 k-points, 7 steps) to 93 s (20 atoms, 168 k-points, 8 steps) on 16 vCPUs, summing to 4.7 min.", "r²SCAN single point, 12 runs (10 atoms, 288 k-points, light settings): from 11 s to 66 s (spin-polarised) on 4 vCPUs (Intel Xeon), summing to 6.8 min.", "r²SCAN single point, 23 runs (spin-polarised): from 6 s (20 atoms, 144 k-points, light settings) to 40 s (20 atoms, 360 k-points) on 16 vCPUs, summing to 5.6 min.", "r²SCAN single point with band energies, 2 runs (20 atoms, 360 k-points, spin-polarised): 29 s (bands at 27 k-points) and 40 s (bands at 256 k-points) on 16 vCPUs (AMD EPYC).", "Together these used 3.9 vCPU-hours."]}}